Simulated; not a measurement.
{"formula": "Tl3Sc(AsO4)2", "space_group": "P-3m1", "property": "refractive index and optical absorption", "method": {"name": "r²SCAN by independent particles, moved to HSE06's gap, without excitons, local fields, phonons or spin–orbit coupling", "program": "dft", "known_error": "In our tests on 54 crystals with direct gaps over 1.2 eV, it missed the refractive index measured below the gap by 3% on average, while Abbe numbers were about a quarter too high, and absorption near the edge was often only half the measured."}, "notes": ["The onsets share the error of HSE06's gap. In our tests on 56 compounds of Tl, Pb or Bi, HSE06 without spin–orbit coupling missed the measured gap by 0.5 eV on average, and was usually too wide.", "The remaining notes are on the crystal's structure and ground state.", "The gap in r²SCAN is typically 20 to 30% too narrow, by our tests.", "With spin–orbit coupling a gap in r²SCAN is usually too narrow, so it needn't be nearer the real one than the gap without."], "caution": "Some of these results are doubtful; see the notes after them.", "values": {"refractive_index_at_long_wavelengths": 2.04, "electronic_permittivity": 4.18, "refractive_index_at_589_nm": 2.11, "refractive_index_at_589_nm_by_polarisation": {"across c": 2.11, "along c": 2.09}, "birefringence_at_long_wavelengths": 0.019, "birefringence_at_589_nm": 0.023, "abbe_number": 24, "onset_of_direct_absorption_at_1_per_μm_eV": 4.34, "onset_above_band_gap_eV": 0.04, "onset_of_direct_absorption_at_10_per_μm_eV": 4.66, "direct_absorption_at_589_nm_per_μm": 0, "efficiency_of_an_ideal_solar_cell_0.5_μm_thick_by_direct_absorption_percent": 0.0}, "structure": {"cell": {"a": 5.726, "c": 8.002}, "sites": [["Tl", "1a", 0, 0, 0], ["Tl", "2d", "1/3", "2/3", 0.2496], ["Sc", "1b", 0, 0, 0.5], ["As", "2d", "1/3", "2/3", 0.7228], ["O", "2d", "1/3", "2/3", 0.9307], ["O", "6i", 0.1718, 0.8282, 0.653]], "relaxed_in": "r²SCAN", "starting_structure": "a calculated one from the Alexandria database"}, "ground_state": {"method": "r²SCAN", "program": "dft", "energy_above_hull_meV_per_atom": 28, "magnetic_order": "none"}, "notes_on_the_results": {"notes": ["Every transition is moved up by 0.65 eV, which makes the least direct gap 4.34 eV, as in HSE06. The band gap in HSE06 is 4.31 eV, and without phonons nothing is absorbed between the two.", "The transition across r²SCAN's least direct gap, at L, is allowed: its Kane energy 2|p|²/m is 2.89 eV, as a mean over polarisations (2.8 across c and 3.0 along c).", "Up to 11 eV, the mean ε₂, smoothed by 0.1 eV, has a peak of 6.8 at 7.2 eV.", "Spin–orbit coupling, which is left out, narrows the least direct gap by 0.16 eV, and may move the onsets by as much."]}, "run_times": {"this_property": ["HSE06 single point with band energies (14 atoms, 36 k-points, bands at 5 k-points): 10 s on 16 vCPUs (AMD EPYC).", "r²SCAN single point with independent-particle optics (14 atoms, 100 k-points, 116 bands, k·p interpolation between the k-points): 70 s on 4 vCPUs (Intel Xeon).", "r²SCAN single point with independent-particle optics (14 atoms, 100 k-points, 1 k-point for the optics, 32 empty bands): 22 s on 4 vCPUs (Intel Xeon).", "Together these used 8.8 vCPU-minutes."]}}